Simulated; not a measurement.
{"formula": "Tm2Cu(SO4)2(TeO3)2", "space_group": "P-1", "property": "magnetic ground state among collinear orders", "method": {"name": "r²SCAN+U (U = 3 eV on Cu)", "program": "our DFT code", "known_error": "It can choose the wrong order, or give one to a crystal that really has none, and on three antiferromagnets of divalent Cu in our tests, r²SCAN with a U made the strongest coupling 1.3 to 1.9 times the measured one. Its competing phases and elements may have used one too. Put on one zero, their energies agreed within 0.13 meV per atom in nine of ten, but about one magnetic run in fifty ended in another state."}, "notes": ["The moments are spins alone, and a site's is that within a sphere whose radius is about 0.4 of its atom's shortest bond.", "A label such as O5 counts that element's sites, in the structure's order.", "The values with spin–orbit coupling rest on a further run, with no atom moved and the spins started along c. All the others leave it out. That run, and the one without it on the same k-points, are VASP's in r²SCAN+U, since our DFT code can't add it with our PAW files that hold 4f electrons in the core. VASP's hold them there too.", "Tm is calculated as trivalent, with its 4f electrons held in the core, so their moment and levels are left out. Its PAW file is pslibrary's, regenerated with an added f projector that was set by agreement with VASP.", "Tm's empty 4f level may really lie below the conduction band, and narrow the gap.", "VASP's runs for spin–orbit coupling didn't start from the ground state's filling of the orbitals, and with a U they may have ended in others.", "In our tests on ten oxides and oxychlorides of divalent Cu, the gap in r²SCAN with a U missed measured ones by 0.4 eV on average, and was from 1.0 too narrow to 0.4 too wide.", "The ground state's values with spin–orbit coupling are our DFT code's without it, plus the changes that VASP finds in r²SCAN+U, since our DFT code can't add it with our PAW files that hold 4f electrons in the core."], "caution": "Some of these results are doubtful; see the notes after them.", "values": {"magnetic_order_without_4f_moments": "antiferromagnetic", "kind_of_order_is_decided_in_this_method": true, "net_moment_without_4f_moments_μB_per_formula_unit": 0.0, "site_moments_without_4f_moments_μB": {"Cu": [0.72, -0.72], "O5": [0.06, -0.06], "O6": [0.05, -0.05]}, "with_spin_orbit": {"sizes_of_spin_moments_without_4f_moments_μB": {"Cu": 0.75}}, "without_it_on_the_same_k_points": {"sizes_of_spin_moments_without_4f_moments_μB": {"Cu": 0.75}}, "list_of_orders": [{"order": "the ground state's order (spins opposed in all of the Cu–Cu pairs at 5.13 Å, all at 7.77 Å and all at 8.04 Å)", "energy_meV_per_magnetic_atom": -1.7}, {"order": "spins opposed in all of the Cu–Cu pairs at 5.13 Å, none at 7.77 Å and none at 8.04 Å", "energy_meV_per_magnetic_atom": -1.6}, {"order": "spins opposed in all of the Cu–Cu pairs at 5.13 Å, none at 7.77 Å and all at 8.04 Å", "energy_meV_per_magnetic_atom": -1.6}, {"order": "spins opposed in all of the Cu–Cu pairs at 5.13 Å, all at 7.77 Å and none at 8.04 Å", "energy_meV_per_magnetic_atom": -1.6}, {"order": "parallel spins", "energy_meV_per_magnetic_atom": 0}]}, "structure": {"cell": {"a": 5.133, "b": 7.768, "c": 8.036, "alpha": 62.62, "beta": 73.96, "gamma": 85.04}, "sites": [["Tm", "2i", 0.0671, 0.2513, 0.5206], ["Cu", "1a", 0, 0, 0], ["Te", "2i", 0.4924, 0.7252, 0.1562], ["S", "2i", 0.2574, 0.748, 0.7482], ["O", "2i", 0.1431, 0.7453, 0.9372], ["O", "2i", 0.1444, 0.5856, 0.7369], ["O", "2i", 0.1771, 0.9242, 0.5907], ["O", "2i", 0.2487, 0.5577, 0.3915], ["O", "2i", 0.2505, 0.9271, 0.1609], ["O", "2i", 0.2723, 0.1889, 0.7504], ["O", "2i", 0.4451, 0.2616, 0.2891]], "relaxed_in": "r²SCAN+U (U = 3 eV on Cu)", "starting_structure": "a measured one from the Crystallography Open Database"}, "ground_state": {"method": "r²SCAN+U", "program": "our DFT code", "energy_above_hull_meV_per_atom": 0}, "notes_on_the_results": {"notes": ["By their coarse meshes of k-points, the list's energies can be several meV off.", "Spins are opposed in all of the Cu–Cu pairs at 5.13 Å. The spins form alternating (111) layers, 4.4 Å apart.", "This is the lowest state found from nine collinear starts. The list's distances and energies, per Cu, are from rougher runs with fewer k-points, on the structure relaxed from parallel spins. With the full k-points, and relaxed only where that promised a gain, this state lies 1.7 meV per Cu below parallel spins. Relaxing this order promised next to no gain, so its structure is the one to which the parallel start relaxed. The list leaves out further states, from 0.0 up.", "The electrons with a U may settle in several states, and this is the lowest that a search found in this cell."]}}